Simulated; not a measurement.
{"formula": "Sr2P7Br", "space_group": "P2_13", "property": "relaxed structure and formation energy", "method": {"name": "r²SCAN", "program": "dft", "known_error": "On compounds other than oxides and halides in our tests, it missed measured formation enthalpies by 0.06 eV per atom and volumes by 1.6% on average. Its competing phases and elements may have used any of our builds. Put on one zero, their energies agreed within 0.13 meV per atom in nine of ten, but about one magnetic run in fifty ended in another state."}, "notes": ["A learned potential took the relaxation's first steps, and DFT finished it. No distortion of lower symmetry was looked for, except any that an order of spins or orbitals brings, so the crystal may be unstable against one.", "The hull is built from a list of measured and predicted phases of these elements, in the same method. Most of those were relaxed by a learned potential and then loosely by DFT, which in a few left the potential's cell as it was.", "A label such as Sr1 counts that element's sites, in the structure's order.", "The gap in r²SCAN is typically 20 to 30% too narrow, by our tests."], "structure": {"cell": {"a": 9.892}, "sites": [["Sr", "4a", 0.087, 0.087, 0.087], ["Sr", "4a", 0.3516, 0.3516, 0.3516], ["P", "4a", 0.5356, 0.5356, 0.5356], ["P", "12b", 0.0572, 0.3819, 0.2175], ["P", "12b", 0.1119, 0.77, 0.2021], ["Br", "4a", 0.9039, 0.9039, 0.9039]], "relaxed_in": "r²SCAN", "before_relaxation": {"source": "a calculated one from the Materials Project", "space_group": "P2_13", "cell": {"a": 9.89}, "sites": [["Sr", "4a", 0.0866, 0.0866, 0.0866], ["Sr", "4a", 0.3525, 0.3525, 0.3525], ["P", "4a", 0.5368, 0.5368, 0.5368], ["P", "12b", 0.0559, 0.3806, 0.218], ["P", "12b", 0.1128, 0.7692, 0.2017], ["Br", "4a", 0.9033, 0.9033, 0.9033]]}}, "values": {"formation_energy_eV_per_atom": -0.865, "energy_above_hull_meV_per_atom": 0, "cohesive_energy_eV_per_atom": 3.73, "band_gap_eV": 2.4, "gap_is_direct": false, "least_direct_gap_eV": 2.43, "density_g_per_cm3": 3.24, "volume_Å3_per_atom": 24.2, "magnetic_order": "none", "dimensions_of_bonding": 3, "is_polar": false, "nearest_neighbours_Å": {"P–P": 2.16, "Sr–Br": 3.14, "Sr–P": 3.14}, "neighbours": {"Sr1": "1 Br at 3.14 Å and 12 P at 3.14 to 3.39 Å [3 more P at 3.96 Å]", "Sr2": "7 P (1 at 3.15, 3 at 3.21 and 3 at 3.69 Å) and 3 Br at 3.54 Å", "P1": "3 P at 2.18 Å and 1 Sr at 3.15 Å", "P2": "2 P at 2.16 and 2.18 Å (100° apart) and 3 Sr (1 at 3.14, 1 at 3.20 and 1 at 3.21 Å)", "P3": "3 P (1 at 2.16 and 2 at 2.28 Å) and 3 Sr (1 at 3.34, 1 at 3.39 and 1 at 3.69 Å)", "Br": "4 Sr (1 at 3.14 and 3 at 3.54 Å)"}, "lowest_mixture_of_other_formulas": [{"formula": "SrP7", "space_group": "P2_1/c", "share_of_atoms": 0.5, "formation_energy_eV_per_atom": -0.425, "structure_is_by_analogy": true}, {"formula": "SrP3", "space_group": "C2/m", "share_of_atoms": 0.35, "formation_energy_eV_per_atom": -0.784, "structure_is_from": "the Materials Project"}, {"formula": "SrBr2", "space_group": "Pnma", "share_of_atoms": 0.15, "formation_energy_eV_per_atom": -2.42, "structure_is_from": "the Materials Project"}], "energy_above_that_mixture_meV_per_atom": -15}, "notes_on_the_results": {"notes": ["Through its 12 P and 1 Br, Sr1 shares faces with 4 Sr, edges with 6 Sr, and corners with 3 Sr. Through its 7 P and 3 Br, Sr2 shares faces with 4 Sr, and corners with 9 Sr.", "The formation energy is relative to fcc Sr (ferromagnetic in r²SCAN, unlike the real metal; the moments lower that metal by about 8 meV per Sr atom), black P (measured enthalpies usually start from red P or else from white P, which lies higher) and solid Br₂.", "Another structure of this formula, one built by analogy with a form of Ba₂P₇Br, in space group P2_1/m, lies 7 meV per atom above the crystal.", "The relaxed crystal is itself among the listed phases, one from the Materials Project, and the Materials Project or the COD lists a sample in its space group.", "No moments survive from a start with parallel spins.", "The band gap is indirect, from a point near k = (0.22, 0.11, 0.11) to Γ. At their nearest, the two edges' k-points lie 0.17 Å⁻¹ apart. The least direct gap lies at a point near k = (0.11, 0.11, 0.11). Here k is in the reciprocal axes of the conventional cell."]}, "run_times": {"relaxation_and_ground_state": ["The learned potential PET-MAD, first guess at the structure, which DFT may not use (40 atoms): 12 s on 4 vCPUs (AMD EPYC).", "r²SCAN single point, 2 runs (40 atoms): 16 s (54 k-points) and 24 s (3×3×3 k-mesh, spin-polarised) on 16 vCPUs (AMD EPYC).", "r²SCAN relaxation (40 atoms, 3×3×3 k-mesh, 5 steps): 19 s on 16 vCPUs (AMD EPYC).", "r²SCAN single point with band energies, 2 runs (40 atoms, 3×3×3 k-mesh): 27 s (bands at 10 k-points) and 32 s (bands at 19 k-points) on 16 vCPUs (AMD EPYC).", "Together these used 32 vCPU-minutes."]}}